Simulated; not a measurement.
{"formula": "V2Si2O7", "space_group": "P-1", "property": "refractive index and optical absorption", "method": {"name": "r²SCAN+U by independent particles, moved to HSE06's gap, without excitons, local fields, phonons or spin–orbit coupling", "program": "dft", "known_error": "We have no test on magnets, and in our tests on 54 other crystals with direct gaps over 1.2 eV, it missed the refractive index measured below the gap by 3% on average."}, "notes": ["In a magnet one shift for all transitions is crude, and those within an ion's own shell, which colour many such crystals, are missing.", "The onsets share the error of HSE06's gap. In our tests on seven magnetic oxides of Ti or V, HSE06's gap was 0.9 to 2.2 eV wider than the measured one.", "The remaining notes are on the crystal's structure and ground state.", "In our tests on oxides, the gap in r²SCAN with a U missed measured ones by 0.5 eV on average, and was about as often too wide as too narrow.", "r²SCAN+U can choose the wrong magnetic order, or give one to a crystal that really has none."], "caution": "The crystal's structure or ground state is in some doubt; see the notes after the results.", "values": {"refractive_index_at_long_wavelengths": 1.85, "electronic_permittivity": 3.41, "refractive_index_at_589_nm": 1.88, "refractive_index_at_589_nm_by_polarisation": {"at 46° from a": 1.79, "at 47° from c": 1.9, "at 37° from b": 1.96}, "birefringence_at_long_wavelengths": 0.149, "birefringence_at_589_nm": 0.17, "abbe_number": 30, "onset_of_direct_absorption_at_1_per_μm_eV": 3.35, "onset_above_band_gap_eV": 0.1, "onset_of_direct_absorption_at_10_per_μm_eV": 5.4, "direct_absorption_at_589_nm_per_μm": 0, "efficiency_of_an_ideal_solar_cell_0.5_μm_thick_by_direct_absorption_percent": 2.0}, "structure": {"cell": {"a": 4.639, "b": 5.111, "c": 5.321, "alpha": 105.66, "beta": 96.43, "gamma": 97.99}, "sites": [["V", "2i", 0.4905, 0.3237, 0.6915], ["Si", "2i", 0.095, 0.7725, 0.7707], ["O", "1a", 0, 0, 0], ["O", "2i", 0.2252, 0.4027, 0.3923], ["O", "2i", 0.2888, 0.9321, 0.6032], ["O", "2i", 0.29, 0.592, 0.9131]], "relaxed_in": "r²SCAN+U (U = 1 eV on V)", "starting_structure": "a calculated one from the Alexandria database"}, "ground_state": {"method": "r²SCAN+U", "program": "dft", "energy_above_hull_meV_per_atom": 44, "magnetic_order": "antiferromagnetic"}, "notes_on_the_results": {"notes": ["Every transition is moved up by 1.58 eV, which makes the least direct gap 3.26 eV, as in HSE06. That is also its band gap, to within 0.02 eV.", "The transition across r²SCAN+U's least direct gap is forbidden or nearly so: its Kane energy 2|p|²/m is under 0.01 eV. No transition at that point up to 3.0 eV higher has a mean Kane energy of 1 eV.", "Some polarisation reaches 1 per μm at 3.32 eV, and at 3.49 eV all of them do, a spread of 0.17 eV.", "Up to 10 eV, the mean ε₂, smoothed, has peaks of 0.64 at 3.8 eV and 3.9 at 8.7 eV.", "The remaining notes are on the crystal's structure and ground state.", "Learned potentials relaxed some other structures of this formula and put them higher, and DFT didn't calculate them, so one may still be lower."]}, "run_times": {"this_property": ["HSE06 single point with band energies (22 atoms, 32 k-points, bands at 1 k-point, spin-polarised): 4.0 min on 16 vCPUs (AMD EPYC).", "r²SCAN+U single point with independent-particle optics, 2 runs (22 atoms, 168 k-points, spin-polarised): 61 s (1 k-point for the optics, 50 empty bands) and 20 min (77 empty bands) on 16 vCPUs.", "Together these used 6.6 vCPU-hours."]}}